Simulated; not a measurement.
{"material": "amorphous In₀.₈Mg₀.₂O₁.₄ on monolayer WSe₂", "family": "amorphous insulators on monolayer channels", "design": {"channel": "WSe2", "host": "In", "guest": "Mg", "share": 0.2, "nitrogen": 0}, "what": "one periodic stack of amorphous In₀.₈Mg₀.₂O₁.₄ and monolayer WSe₂, with two interfaces", "formula": "In48Mg12W12H8O88Se24", "method": "A stack is periodic, with one perfect trigonal prismatic sheet of 12 formula units between the two faces of a film of the insulator. The film was melted and quenched alone by the learned potential PET-MAD, with every mass set to 25 u, and four hydrogens on each face, which extra anions balance (two H₂O in an oxide). Restraints kept it within 21 Å, the anions apart, and each hydrogen on an anion near its face. That potential, with D3's dispersion, laid the sheet on the film and set the stack's height. Then r²SCAN+rVV10 relaxed its atoms for up to about eight steps at Γ, and r²SCAN at one other k-point lined up the sheet and the film's middle by the potentials at their atoms. The insulator's edges are medians over 6 cells of the glass alone, which PET-MAD quenched and r²SCAN relaxed. They are from PBE0 with 1/ε∞ of exact exchange, in one snapshot of PET-MAD's zero-point and 300 K vibrations. The sheet is cut from the 2H crystal, as r²SCAN+rVV10 relaxes that. Its edges are the free sheet's in HSE06, each moved as spin–orbit coupling moves r²SCAN's. The code is our DFT code, but for the crystal, the spin–orbit shifts and the glass's ε∞, which are VASP's.", "check_against_measurements": {"summary": "This method failed its check, against 20 barriers for holes by photoemission on MoS₂ and WS₂ of one or more layers. A change of insulator was 1.31 eV off (root mean square), where 0.5 was allowed and predicting no change gives 1.28. The values were 1.0 eV off, and the worst, one each of TiO₂ and ZnO, 2.5 eV. Three changes of channel on silica were 0.95 eV off, against 0.57. Six conduction edges by internal photoemission were from 0.4 eV too low to 1.4 eV too high. These figures are from before hydrogen was tethered to the anions in the melt. The channel's gap, which the barrier for electrons subtracts, is unchecked, as are the density, the permittivity and the bonds.", "properties": {}}, "caveats": ["The barriers rest on the dipoles of the film's faces, which the potential and the assumed amount of hydrogen set, and the standard errors leave that out. The potential feels no long-range field, and nothing keeps a film unpolarised. So a stack's barriers are for the film's middle, between faces whose own can differ by 2 eV. An insulator that is grown on a sheet may meet it quite differently, and its screening of the sheet's gap isn't included.", "A stack has a gap if r²SCAN gives it over 0.3 eV at its one k-point. The others are averaged in, and the mean is unsound if they are the majority.", "By our own rule, a cell is partly crystallised if its cations' strongest Bragg peak is over half a perfect crystal's. Glassy ones have 0.15 to 0.4 of it, and some lie between.", "The hybrid's gaps of these glasses can miss those of real films by about 2 eV either way. Silica's is 9.9 eV against a measured 8.9 (Afanas'ev and Stesmans, 2000).", "The quick quench leaves defects in some films, such as molecules of water, or silicon with under four anions."], "this_stack": {"electron_barrier_ev": -1.388, "hole_barrier_ev": 2.456, "r2scan_gap_at_one_k_point_ev": 1.092}, "mean_of_all_stacks": {"electron_barrier_ev": -1.091, "hole_barrier_ev": 2.159, "percent_with_a_gap": 100.0}, "partly_crystallised": false, "strongest_bragg_peak_of_the_cations": 0.234, "closest_pair_across_without_hydrogen": {"atoms": "Se–O", "angstrom": 3.0}, "hydrogens_on_no_anion": 0, "oxygens_with_two_or_more_hydrogens": 0, "quench_ps": 15.0, "structure_from_learned_potential": {"lattice_angstrom": [[11.424, 0.0, 0.0], [-5.712, 9.894, 0.0], [0.0, 0.0, 26.709]], "sites_fractional": [["W", 0.1643, 0.6703, 0.0613], ["Se", 0.8302, 0.3371, 0.9993], ["Se", 0.8311, 0.3371, 0.1233], ["W", 0.332, 0.0047, 0.0612], ["Se", 0.9981, 0.6701, 0.9989], ["Se", 0.997, 0.6702, 0.1236], ["W", 0.1652, 0.1714, 0.0609], ["Se", 0.8317, 0.8383, 0.0004], ["Se", 0.8318, 0.8382, 0.122], ["W", 0.3305, 0.5037, 0.0611], ["Se", 0.9979, 0.1708, 0.9984], ["Se", 0.9974, 0.1705, 0.1226], ["W", 0.4977, 0.838, 0.0612], ["Se", 0.1647, 0.5041, 0.9988], ["Se", 0.1638, 0.5033, 0.1235], ["W", 0.4978, 0.3369, 0.0607], ["Se", 0.166, 0.0047, 0.999], ["Se", 0.1646, 0.0045, 0.1235], ["W", 0.6634, 0.6692, 0.0609], ["Se", 0.3314, 0.3381, 0.9984], ["Se", 0.3313, 0.3376, 0.1232], ["W", 0.8308, 0.0055, 0.0611], ["Se", 0.4972, 0.671, 0.999], ["Se", 0.4977, 0.6709, 0.1232], ["W", 0.6635, 0.1701, 0.0611], ["Se", 0.3309, 0.8372, 0.9989], ["Se", 0.3308, 0.8373, 0.1236], ["W", 0.8304, 0.5037, 0.061], ["Se", 0.4978, 0.1705, 0.9984], ["Se", 0.4981, 0.1712, 0.1236], ["W", 0.9995, 0.8374, 0.0611], ["Se", 0.6645, 0.504, 0.9983], ["Se", 0.6641, 0.5032, 0.123], ["W", 0.9981, 0.3376, 0.0609], ["Se", 0.6639, 0.0039, 0.9986], ["Se", 0.6649, 0.0042, 0.1235], ["Mg", 0.4708, 0.5319, 0.5474], ["Mg", 0.0173, 0.2198, 0.676], ["In", 0.1824, 0.7905, 0.6364], ["In", 0.8065, 0.0967, 0.5733], ["O", 0.9601, 0.9017, 0.8015], ["O", 0.1306, 0.1373, 0.6679], ["O", 0.3426, 0.5129, 0.4918], ["O", 0.9705, 0.2813, 0.5296], ["In", 0.1556, 0.6525, 0.4179], ["O", 0.7024, 0.4054, 0.6069], ["In", 0.815, 0.5937, 0.5555], ["In", 0.5251, 0.6951, 0.8587], ["O", 0.2227, 0.7309, 0.7738], ["O", 0.747, 0.6564, 0.6164], ["In", 0.6385, 0.1927, 0.4544], ["O", 0.8916, 0.1173, 0.732], ["In", 0.9432, 0.1394, 0.4621], ["Mg", 0.3543, 0.6769, 0.5356], ["O", 0.639, 0.9651, 0.6274], ["O", 0.9891, 0.5445, 0.3573], ["O", 0.9759, 0.5532, 0.58], ["O", 0.6714, 0.0518, 0.2504], ["In", 0.545, 0.4889, 0.7665], ["In", 0.8904, 0.8303, 0.2601], ["O", 0.412, 0.2897, 0.6817], ["In", 0.4325, 0.1252, 0.7066], ["Mg", 0.2111, 0.8228, 0.5127], ["In", 0.3912, 0.7114, 0.3103], ["In", 0.3895, 0.1306, 0.823], ["O", 0.2528, 0.6682, 0.6772], ["O", 0.9181, 0.4856, 0.7067], ["O", 0.1585, 0.2472, 0.4543], ["O", 0.5058, 0.6086, 0.6677], ["O", 0.8524, 0.9993, 0.5171], ["O", 0.0472, 0.6633, 0.483], ["O", 0.6437, 0.4537, 0.3068], ["In", 0.9893, 0.5343, 0.843], ["In", 0.9904, 0.8077, 0.4467], ["In", 0.6034, 0.0258, 0.818], ["O", 0.3434, 0.3981, 0.7764], ["O", 0.9393, 0.0102, 0.3195], ["O", 0.9712, 0.7166, 0.2848], ["In", 0.918, 0.2157, 0.8084], ["O", 0.3004, 0.8288, 0.3149], ["O", 0.5662, 0.3296, 0.799], ["O", 0.6909, 0.7135, 0.8983], ["O", 0.0658, 0.1971, 0.8457], ["In", 0.2246, 0.4105, 0.2859], ["O", 0.9569, 0.9826, 0.4179], ["O", 0.4558, 0.4241, 0.4028], ["In", 0.4895, 0.3054, 0.35], ["Mg", 0.6041, 0.5847, 0.2791], ["O", 0.7132, 0.673, 0.2195], ["O", 0.4686, 0.1278, 0.3188], ["O", 0.8274, 0.206, 0.3213], ["O", 0.7561, 0.4051, 0.5018], ["Mg", 0.7243, 0.3547, 0.743], ["O", 0.1119, 0.9135, 0.6037], ["O", 0.8913, 0.7828, 0.5185], ["In", 0.9609, 0.4564, 0.505], ["O", 0.0687, 0.2726, 0.2379], ["In", 0.1162, 0.5295, 0.7316], ["O", 0.8713, 0.9617, 0.6114], ["O", 0.8086, 0.6573, 0.4124], ["O", 0.2776, 0.1247, 0.3924], ["O", 0.6045, 0.9065, 0.737], ["O", 0.4486, 0.0156, 0.771], ["O", 0.9464, 0.6592, 0.7919], ["Mg", 0.8739, 0.6492, 0.7185], ["In", 0.7157, 0.0866, 0.6934], ["In", 0.6177, 0.0769, 0.3271], ["O", 0.0561, 0.4293, 0.7989], ["O", 0.6516, 0.6797, 0.8016], ["O", 0.8195, 0.2, 0.4291], ["O", 0.3017, 0.8025, 0.5726], ["In", 0.711, 0.7869, 0.507], ["O", 0.6871, 0.4995, 0.7173], ["In", 0.3202, 0.9748, 0.3657], ["O", 0.1642, 0.6463, 0.8855], ["Mg", 0.1117, 0.6756, 0.3014], ["O", 0.0582, 0.7957, 0.697], ["O", 0.2845, 0.2535, 0.303], ["O", 0.6546, 0.8193, 0.4376], ["Mg", 0.2862, 0.8017, 0.8438], ["O", 0.8833, 0.3237, 0.8793], ["In", 0.8271, 0.5885, 0.3406], ["In", 0.1104, 0.1299, 0.3635], ["O", 0.54, 0.1264, 0.871], ["O", 0.4807, 0.2365, 0.4826], ["In", 0.5807, 0.4731, 0.6476], ["O", 0.2838, 0.512, 0.5828], ["O", 0.6365, 0.1163, 0.5385], ["O", 0.2158, 0.9287, 0.8421], ["O", 0.1732, 0.1694, 0.549], ["O", 0.3298, 0.6413, 0.3869], ["O", 0.4673, 0.8323, 0.8458], ["O", 0.876, 0.2289, 0.6368], ["O", 0.3473, 0.5364, 0.8825], ["In", 0.6385, 0.4755, 0.4448], ["O", 0.1542, 0.953, 0.4941], ["In", 0.2869, 0.4485, 0.4179], ["In", 0.9926, 0.9266, 0.6614], ["O", 0.7516, 0.2433, 0.7934], ["O", 0.194, 0.5716, 0.2796], ["In", 0.0933, 0.0308, 0.8588], ["In", 0.4847, 0.8285, 0.4217], ["In", 0.5696, 0.2786, 0.5534], ["In", 0.6713, 0.7863, 0.634], ["In", 0.947, 0.3489, 0.3747], ["In", 0.2868, 0.1855, 0.613], ["O", 0.5524, 0.7376, 0.5577], ["O", 0.5087, 0.0217, 0.4077], ["In", 0.1807, 0.3533, 0.5331], ["In", 0.3965, 0.8282, 0.7281], ["O", 0.13, 0.328, 0.358], ["O", 0.0757, 0.4491, 0.4413], ["O", 0.33, 0.7718, 0.4742], ["O", 0.3761, 0.9422, 0.6691], ["In", 0.8787, 0.1083, 0.2652], ["In", 0.773, 0.8693, 0.3722], ["Mg", 0.0197, 0.9632, 0.5494], ["In", 0.2735, 0.1511, 0.473], ["O", 0.9739, 0.8528, 0.9016], ["In", 0.124, 0.8638, 0.7708], ["O", 0.7726, 0.0066, 0.8276], ["O", 0.1388, 0.8196, 0.3952], ["In", 0.4809, 0.9774, 0.5932], ["O", 0.2595, 0.0898, 0.7548], ["O", 0.6413, 0.2159, 0.6913], ["In", 0.8336, 0.7084, 0.8452], ["O", 0.6597, 0.3373, 0.3992], ["O", 0.816, 0.8081, 0.704], ["In", 0.7881, 0.9021, 0.7655], ["O", 0.2908, 0.1958, 0.872], ["Mg", 0.3116, 0.5383, 0.6536], ["In", 0.6908, 0.3198, 0.8592], ["In", 0.2622, 0.3561, 0.8483], ["O", 0.4512, 0.3741, 0.5826], ["O", 0.418, 0.1172, 0.5933], ["O", 0.5851, 0.8766, 0.344], ["In", 0.87, 0.4069, 0.6351], ["O", 0.6366, 0.5684, 0.5107], ["Mg", 0.2534, 0.2582, 0.7241], ["O", 0.1688, 0.3916, 0.696], ["O", 0.4286, 0.5609, 0.2854], ["O", 0.9035, 0.9819, 0.2164], ["O", 0.747, 0.7316, 0.3192], ["O", 0.8123, 0.523, 0.8748], ["H", 0.6841, 0.7193, 0.1972], ["H", 0.2915, 0.2031, 0.2753], ["H", 0.619, 0.9743, 0.2296], ["H", 0.0925, 0.2199, 0.2163], ["H", 0.2108, 0.5941, 0.8884], ["H", 0.0346, 0.8254, 0.9153], ["H", 0.9011, 0.3202, 0.9145], ["H", 0.7377, 0.7848, 0.9225]]}, "structure_after_r2scan": {"lattice_angstrom": [[11.424, 0.0, 0.0], [-5.712, 9.894, 0.0], [0.0, 0.0, 26.709]], "sites_fractional": [["W", 0.1065, 0.6817, 0.0611], ["Se", 0.7725, 0.3493, 0.9987], ["Se", 0.7728, 0.349, 0.1235], ["W", 0.2745, 0.017, 0.0608], ["Se", 0.9398, 0.6819, 0.9992], ["Se", 0.9401, 0.6819, 0.1241], ["W", 0.1064, 0.1827, 0.0615], ["Se", 0.7758, 0.8522, 0.0003], ["Se", 0.7729, 0.8502, 0.1224], ["W", 0.2735, 0.5164, 0.0607], ["Se", 0.9404, 0.183, 0.9986], ["Se", 0.9391, 0.1828, 0.124], ["W", 0.4405, 0.8492, 0.0605], ["Se", 0.1064, 0.5155, 0.9984], ["Se", 0.1072, 0.5157, 0.1239], ["W", 0.4399, 0.3483, 0.0602], ["Se", 0.1078, 0.0175, 0.9991], ["Se", 0.1084, 0.0166, 0.1241], ["W", 0.6057, 0.6811, 0.0603], ["Se", 0.2723, 0.3488, 0.9982], ["Se", 0.2746, 0.3502, 0.1233], ["W", 0.773, 0.0182, 0.0612], ["Se", 0.4402, 0.6826, 0.9977], ["Se", 0.4406, 0.6828, 0.1232], ["W", 0.6057, 0.1819, 0.0608], ["Se", 0.2729, 0.849, 0.9982], ["Se", 0.2739, 0.8493, 0.1232], ["W", 0.7726, 0.5159, 0.0612], ["Se", 0.4403, 0.1821, 0.9975], ["Se", 0.4401, 0.1829, 0.1235], ["W", 0.9423, 0.8499, 0.0617], ["Se", 0.6065, 0.5148, 0.9977], ["Se", 0.6047, 0.5141, 0.123], ["W", 0.9404, 0.3495, 0.0612], ["Se", 0.6068, 0.0163, 0.9978], ["Se", 0.6053, 0.0155, 0.1235], ["Mg", 0.4845, 0.5279, 0.5476], ["Mg", 0.0295, 0.2225, 0.677], ["In", 0.198, 0.7938, 0.6369], ["In", 0.8202, 0.0929, 0.573], ["O", 0.97, 0.9, 0.8008], ["O", 0.1409, 0.1387, 0.6681], ["O", 0.3572, 0.5088, 0.4918], ["O", 0.9838, 0.2779, 0.5294], ["In", 0.1712, 0.6491, 0.4174], ["O", 0.7124, 0.3998, 0.6065], ["In", 0.8264, 0.5888, 0.5558], ["In", 0.5347, 0.6929, 0.859], ["O", 0.2326, 0.7304, 0.7738], ["O", 0.76, 0.651, 0.6175], ["In", 0.6543, 0.1901, 0.4538], ["O", 0.9024, 0.1159, 0.7325], ["In", 0.958, 0.1362, 0.4617], ["Mg", 0.3691, 0.675, 0.5359], ["O", 0.6524, 0.9611, 0.6275], ["O", 0.0069, 0.542, 0.3572], ["O", 0.9868, 0.5486, 0.5798], ["O", 0.6876, 0.0442, 0.2509], ["In", 0.5553, 0.4863, 0.767], ["In", 0.911, 0.8302, 0.26], ["O", 0.4215, 0.2837, 0.6811], ["In", 0.4461, 0.1244, 0.7081], ["Mg", 0.2285, 0.8214, 0.5116], ["In", 0.4085, 0.7064, 0.3106], ["In", 0.3984, 0.128, 0.8238], ["O", 0.2658, 0.6693, 0.6773], ["O", 0.9284, 0.4836, 0.7062], ["O", 0.1733, 0.2436, 0.4537], ["O", 0.5167, 0.6033, 0.6665], ["O", 0.8656, 0.9959, 0.5165], ["O", 0.0637, 0.6599, 0.4831], ["O", 0.6621, 0.4516, 0.3066], ["In", 0.9978, 0.5313, 0.8436], ["In", 0.0054, 0.8046, 0.4473], ["In", 0.614, 0.0244, 0.8195], ["O", 0.3536, 0.3937, 0.777], ["O", 0.9553, 0.0085, 0.3197], ["O", 0.9917, 0.7171, 0.2857], ["In", 0.9283, 0.2148, 0.8091], ["O", 0.3177, 0.8236, 0.3171], ["O", 0.5756, 0.3264, 0.7995], ["O", 0.6983, 0.7077, 0.8981], ["O", 0.0761, 0.195, 0.845], ["In", 0.2428, 0.4059, 0.2848], ["O", 0.9723, 0.9787, 0.4181], ["O", 0.4734, 0.423, 0.4021], ["In", 0.5066, 0.3028, 0.3492], ["Mg", 0.6237, 0.5834, 0.2779], ["O", 0.7378, 0.6732, 0.2195], ["O", 0.4856, 0.124, 0.3189], ["O", 0.8442, 0.2042, 0.3208], ["O", 0.7695, 0.4001, 0.5009], ["Mg", 0.7369, 0.3538, 0.7439], ["O", 0.1349, 0.9267, 0.606], ["O", 0.906, 0.779, 0.5194], ["In", 0.9751, 0.4536, 0.505], ["O", 0.0868, 0.2685, 0.2374], ["In", 0.1265, 0.5309, 0.7318], ["O", 0.8844, 0.9562, 0.61], ["O", 0.8255, 0.6533, 0.4129], ["O", 0.2935, 0.1219, 0.3926], ["O", 0.6159, 0.9035, 0.7368], ["O", 0.4611, 0.0149, 0.7717], ["O", 0.9545, 0.6555, 0.7912], ["Mg", 0.8825, 0.6464, 0.717], ["In", 0.7267, 0.0836, 0.6934], ["In", 0.6347, 0.0728, 0.3269], ["O", 0.0643, 0.428, 0.7986], ["O", 0.6614, 0.6788, 0.8009], ["O", 0.8342, 0.1955, 0.4282], ["O", 0.315, 0.8007, 0.5729], ["In", 0.7256, 0.7832, 0.5071], ["O", 0.6959, 0.4954, 0.7172], ["In", 0.3371, 0.9727, 0.3662], ["O", 0.1723, 0.6444, 0.8855], ["Mg", 0.1297, 0.6716, 0.3006], ["O", 0.0682, 0.7937, 0.6964], ["O", 0.3023, 0.2495, 0.3028], ["O", 0.6699, 0.8139, 0.4374], ["Mg", 0.2951, 0.7998, 0.8446], ["O", 0.8935, 0.3209, 0.8803], ["In", 0.8454, 0.5874, 0.3405], ["In", 0.1266, 0.1268, 0.3634], ["O", 0.5485, 0.1236, 0.872], ["O", 0.4944, 0.2327, 0.4814], ["In", 0.5896, 0.4662, 0.6473], ["O", 0.2951, 0.5099, 0.5826], ["O", 0.6513, 0.1127, 0.5383], ["O", 0.2241, 0.9266, 0.8422], ["O", 0.1844, 0.1658, 0.5484], ["O", 0.3453, 0.6368, 0.3871], ["O", 0.4763, 0.829, 0.8443], ["O", 0.8866, 0.2248, 0.6366], ["O", 0.3558, 0.5353, 0.8819], ["In", 0.6543, 0.4725, 0.4444], ["O", 0.168, 0.9497, 0.495], ["In", 0.3032, 0.4447, 0.4177], ["In", 0.0051, 0.9287, 0.6627], ["O", 0.7613, 0.2412, 0.7946], ["O", 0.212, 0.5669, 0.2798], ["In", 0.1019, 0.0284, 0.8591], ["In", 0.5007, 0.8244, 0.4212], ["In", 0.5814, 0.2751, 0.5524], ["In", 0.6846, 0.782, 0.6344], ["In", 0.9642, 0.3459, 0.3743], ["In", 0.2949, 0.1738, 0.6127], ["O", 0.5672, 0.7339, 0.5581], ["O", 0.5247, 0.0181, 0.4079], ["In", 0.1944, 0.3504, 0.533], ["In", 0.4081, 0.8276, 0.7292], ["O", 0.1473, 0.3255, 0.3576], ["O", 0.0899, 0.4452, 0.4413], ["O", 0.3472, 0.7693, 0.4743], ["O", 0.3912, 0.9432, 0.6694], ["In", 0.8961, 0.1062, 0.2642], ["In", 0.7893, 0.8661, 0.372], ["Mg", 0.0314, 0.9607, 0.5502], ["In", 0.2867, 0.147, 0.4732], ["O", 0.9773, 0.8518, 0.901], ["In", 0.1315, 0.8602, 0.771], ["O", 0.7828, 0.0049, 0.8282], ["O", 0.1566, 0.8192, 0.3968], ["In", 0.4957, 0.9754, 0.5933], ["O", 0.2696, 0.086, 0.7548], ["O", 0.6545, 0.2148, 0.6918], ["In", 0.8419, 0.705, 0.8448], ["O", 0.6756, 0.334, 0.3986], ["O", 0.8256, 0.8078, 0.7035], ["In", 0.7975, 0.8999, 0.766], ["O", 0.2997, 0.1934, 0.8725], ["Mg", 0.3227, 0.5375, 0.6536], ["In", 0.6999, 0.3168, 0.8606], ["In", 0.272, 0.3536, 0.8491], ["O", 0.4604, 0.3673, 0.582], ["O", 0.4304, 0.1124, 0.5911], ["O", 0.602, 0.8727, 0.3445], ["In", 0.8799, 0.4025, 0.635], ["O", 0.6504, 0.5635, 0.5109], ["Mg", 0.2645, 0.2545, 0.7246], ["O", 0.1801, 0.3937, 0.6969], ["O", 0.4468, 0.5574, 0.2854], ["O", 0.9273, 0.9827, 0.2162], ["O", 0.766, 0.7292, 0.3192], ["O", 0.8206, 0.5203, 0.8744], ["H", 0.7119, 0.721, 0.1965], ["H", 0.3069, 0.1984, 0.2747], ["H", 0.635, 0.9674, 0.2296], ["H", 0.109, 0.2128, 0.2165], ["H", 0.2191, 0.5921, 0.8889], ["H", 0.0344, 0.8233, 0.9174], ["H", 0.9183, 0.3144, 0.9143], ["H", 0.7473, 0.7831, 0.9208]]}, "definitions": "The barrier for holes is the channel's valence edge less the insulator's, and that for electrons is the insulator's conduction edge less the channel's. By our own rule, the glass's valence edge passes over one filled level for every 20 anions, which in oxides usually puts it 0.2 to 0.7 eV under the highest, and with nitrogen can put it further. Its conduction edge passes over up to as many empty levels that are spread over fewer than ten atoms.", "run_times": ["r²SCAN and HSE06 on the channel in our DFT code, 2 runs (3 to 12 atoms): 24 to 45 s each on 16 vCPUs (AMD EPYC, Intel Xeon).", "melt, quench and vibrations of the glass with PET-MAD, 6 runs (120 atoms): 2,416 to 3,695 s each on 4 vCPUs (AMD EPYC).", "r²SCAN relaxation of the glass in our DFT code, 6 runs (120 atoms): 203 to 522 s each on 16 vCPUs (AMD EPYC).", "levels of the glass in our DFT code, once with HSE06 and twice with dielectric-dependent PBE0, 6 runs (120 atoms): 329 to 524 s each on 16 vCPUs (AMD EPYC).", "melt and quench of the film with PET-MAD, 16 runs (156 atoms): 2,394 to 3,899 s each on 4 vCPUs (AMD EPYC).", "relaxation of the sheet on the film with PET-MAD and D3, 16 runs (192 atoms): 492 to 819 s each on 4 vCPUs (AMD EPYC).", "r²SCAN+rVV10 relaxation of the stack in our DFT code, 16 runs (192 atoms): 117 to 301 s each on 16 vCPUs (AMD EPYC, Intel Xeon)."]}